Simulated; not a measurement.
{"formula": "VGaSn", "space_group": "Pnma", "property": "magnetic ground state among collinear orders", "method": {"name": "r²SCAN", "program": "dft", "known_error": "On metals of V to Ni other than oxides and halides in our tests, it told rightly whether a magnet has a net moment or is an antiferromagnet in 82 of 96, made strong magnets' net moments 14% too large on average, and gave moments to 13 of 22 that have no magnetic order. Its competing phases and elements may have used any of our builds. Put on one zero, their energies agreed within 0.13 meV per atom in nine of ten, but about one magnetic run in fifty ended in another state."}, "notes": ["The moments are spins alone, and a site's is that within a sphere whose radius is about 0.4 of its atom's shortest bond.", "The values with spin–orbit coupling rest on a further run, with no atom moved and the spins started along c. All the others leave it out.", "r²SCAN puts grey tin, the reference for Sn, about 0.1 eV per atom too far below white tin, the metal (against the real difference in Mehl et al., arXiv:2010.07168). So a metal's formation energy can be about 0.1 eV too high for each Sn atom, as our fit to measured intermetallics also finds, with a wide scatter. That changes its energy above the hull only where elemental Sn is a competing phase.", "Plain r²SCAN's moments in the antiferromagnetic metals that we tested were about right where the measured ones are large, but 1 to 2 μB too high where those are about 2 μB or less. Plain r²SCAN also gives moments, small or large, to many metals that have no magnetic order.", "r²SCAN's large moments on V made several metals' volumes over 5% too large in our tests."], "caution": "Some of these results are doubtful; see the notes after them.", "values": {"magnetic_order": "antiferromagnetic", "kind_of_order_is_decided_in_this_method": true, "net_moment_μB_per_formula_unit": 0.0, "site_moments_μB": {"V": [1.64, -1.64]}, "with_spin_orbit": {"sizes_of_spin_moments_μB": {"V": 1.64}}, "without_it_on_the_same_k_points": {"sizes_of_spin_moments_μB": {"V": 1.64}}, "list_of_orders": [{"order": "the ground state's order (spins opposed in all of the V–V pairs at 2.61 Å, none at 4.73 Å, all at 5.28 Å and half at 5.33 Å)", "energy_meV_per_magnetic_atom": -137}, {"order": "spins opposed in all of the V–V pairs at 2.61 Å, all at 4.73 Å, none at 5.28 Å and none at 5.33 Å", "energy_meV_per_magnetic_atom": -97}, {"order": "spins opposed in all of the V–V pairs at 2.61 Å, all at 4.73 Å, none at 5.28 Å and all at 5.33 Å", "energy_meV_per_magnetic_atom": -88}, {"order": "no moments", "energy_meV_per_magnetic_atom": 0}]}, "structure": {"cell": {"a": 10.54, "b": 4.1, "c": 5.284}, "sites": [["V", "4c", 0.053, 0.25, 0.111], ["Ga", "4c", 0.0396, 0.25, 0.6191], ["Sn", "4c", 0.2829, 0.25, 0.3868]], "relaxed_in": "r²SCAN", "starting_structure": "a calculated one from the Alexandria database"}, "ground_state": {"method": "r²SCAN", "program": "dft", "energy_above_hull_meV_per_atom": 84}, "notes_on_the_results": {"notes": ["By their coarse meshes of k-points, the list's energies can be several meV off.", "Spins are opposed in all of the V–V pairs at 2.61 Å. Only some starts reach its moments, and DFT often gives such a metal moments that the real one lacks, so this one's may not be real.", "This is the lowest state found from 22 collinear starts. The list's distances and energies, per V, are from rougher runs with fewer k-points, on one structure close to the final one. With the two compared states relaxed and with the full k-points, this state lies 104 meV per V below the state without moments."]}}